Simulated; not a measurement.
{"formula": "Al2O3", "crystal": "Al2O3", "space_group": "R-3c", "property": "how much a point defect lowers the lattice thermal conductivity", "of": {"defect": "V on Al's site", "site": "12c (0, 0, 0.1482)", "charge": 2, "unpaired_electrons": 0, "guest's_distance_from_that_site_in_r²SCAN_Å": 0.01, "masses_amu": {"V": 50.9, "Al": 27.0}, "1e20_per_cm3_as_percent_of_the_atoms": 0.085}, "series": ["Defects on Al's site in Al2O3, at a charge of +2, as scatterers of heat", "V on Al's site in Al2O3, at each charge, as a scatterer of heat", "V on Al's site in different crystals, at a charge of +2, as a scatterer of heat"], "method": {"programs": "VASP 6.6.1 for the forces, phono3py 4.13 for three-phonon scattering and the Boltzmann equation, FourPhonon 1.3 for four-phonon scattering, and our own scripts for the sum over the three lowest branches, isotope scattering (by Tamura's formula), relaxations, force constants and T-matrix", "steps": ["The defect's spin and starting structure were taken from a separate search of ours in VASP, among several structures. By that search's energies in r²SCAN, set against HSE06's band edges, this is its stable charge for Fermi levels from 0 to 1.92 eV above the valence-band top, in a gap of 8.11 eV.", "It was relaxed in r²SCAN in supercells of 80 and 160 sites, and from r²SCAN's structure in HSE06 and in PBEsol in 80, each at that method's own lattice constants, in a uniform background charge. Its distances and stretching constants are given for the large supercell in r²SCAN, and for the small one in the other two.", "In each of those, force constants were calculated for the guest and its first neighbours, and for any far-moved or spin-bearing atoms and their neighbours, by moves of ±0.02 Å, with symmetry used for equivalent atoms. In r²SCAN's small supercell that was done for the nearest 11 atoms, out to about the second neighbours, and every method takes the outer ones' part from there. HSE06 and PBEsol take the change from the small supercell to the large one from r²SCAN. Further out, to about 8 Å, the change in the force constants comes from the defect's strain and the pure crystal's third-order constants.", "Each phonon's rate of scattering is the T-matrix's, which holds to all orders for one defect in an endless crystal (after Mingo and others, 2010). It's averaged over the defect's orientations, multiplied by the concentration, and added to the phonon's other rates. A rate that is given for a frequency is a weighted mean over the phonons within about 12% of it, each scaled to it as the fourth power (or within about 20% and as the square, for the pure crystal's). So near a sharp resonance it can be far from the rate at that very frequency. Mass and bonds interfere, so their separate parts don't add up to the whole. A resonance here is a frequency at which one scattering channel's phase shift rises through an odd multiple of π/2, where that channel scatters as strongly as it can. It may be sharp or very broad, and is counted only if the shift goes on by at least 0.1π before it falls back. The shifts are found with the crystal's spectrum smoothed over about 0.2% of its highest frequency, so a resonance that needs a sharper feature of that spectrum, such as a flat band's edge, isn't counted. In 200 tests on coarser grids of frequencies and wavevectors, 96% gave the same result within 3%. In the others the lowest resonance moved by up to 60%, or was found on only one grid.", "The pure crystal was relaxed in each method, at 0 K and with no thermal expansion. HSE06's was relaxed in r²SCAN with the hybrid's change in the forces and stress added, as found in a supercell of 80 atoms.", "Its harmonic force constants come from moving each atom by ±0.02 Å, in r²SCAN in a supercell of 160 atoms. HSE06's and PBEsol's are those, plus the method's own difference from r²SCAN in 80 atoms. Each supercell has one k-point, away from Γ, and a cutoff of 420 eV. The dipoles' long-range part has VASP's Born charges in PBEsol, and the electronic permittivity in r²SCAN from our DFT code. It's multiplied by 1.01 in HSE06 and 0.92 in PBEsol, as fitted to their distant force constants.", "Its third- and fourth-order constants were fitted to the forces in small, randomly shaken supercells, in r²SCAN and in PBEsol. HSE06 has no fit of its own. It takes r²SCAN's, with the third order multiplied by 0.99, the ratio of the two methods' cubic forces in one shaken supercell.", "The conductivity is the lattice's alone, with three-phonon, four-phonon and natural isotope scattering, and is a mean over directions unless one is named. Relaxation times were summed over a mesh of 2,535 wavevectors, except in the three lowest branches, which our own script summed over 6,000 distinct ones that crowd towards Γ. There the three- and four-phonon rates are interpolated, with the three-phonon ones near Γ calculated on meshes two and four times as fine. For longer waves than were calculated, both are taken to fall as the square of the frequency. What the full solution of the Boltzmann equation adds to the relaxation times' result was taken from a mesh of 441 wavevectors, and the tunnelling between branches was added."], "known_error": "This method missed our pass mark against measurements at 300 K. For 11 impurities that give few free carriers, r²SCAN's added thermal resistivity is typically off by a factor of 1.6, either way, where the mark was 1.5. The worst three are off by 2.5 to 3, and the conductivity itself typically by 22%. Of 21 pairs of their samples that differ clearly, 15 are in the right order. A twelfth impurity gave no result. No oxide is in that check. It's much worse for dopants that give free carriers. For five in Si, 3C-SiC and GaN, the measured added resistivity is typically four times r²SCAN's, and can be far more, probably because the carriers' own scattering is left out. So these values aren't those of a crystal with that many free carriers. The change in the force constants is cut off beyond the nearest atoms, in every method alike. Against r²SCAN's own forces for a frozen sound wave, on ten dopants, that put the bonds' part of the scattering off by about 10% in the middle of the acoustic band, and by a typical factor of 1.5 (2.7 at worst) at the lowest frequencies tested, either way. Against published calculations of 12 defects, r²SCAN's added resistivity is within 40% for nine. For three shallow dopants it's about two to four times smaller than theirs, which we haven't explained."}, "results": {"r²SCAN": {"mean_conductivity_at_300_K_without_free_carriers_W_per_m_K": {"pure": 38.8, "1e17 per cm³": 38.8, "1e18 per cm³": 38.7, "1e19 per cm³": 37.8, "1e20 per cm³": 31.9, "1e21 per cm³": 18.7}, "defects_per_cm3_that_lower_it_by": {"a tenth": 4.6e+19, "half": 8.8e+20}, "with_1e20_defects_per_cm3": {"fall_at_300_K_percent": 18, "added_thermal_resistivity_at_300_K_m_K_per_kW": 5.6, "conductivity_at_300_K_with_part_of_the_scattering_W_per_m_K": {"the change of mass alone": 36.6, "the change of the bonds alone": 33.9}, "other_conductivities_W_per_m_K": {"across c, at 300 K": {"pure": 38.9, "with_defects": 32.0}, "along c, at 300 K": {"pure": 38.7, "with_defects": 31.6}, "at 200 K": {"pure": 76.0, "with_defects": 55.4}, "at 400 K": {"pure": 26.5, "with_defects": 23.1}, "at 600 K": {"pure": 16.7, "with_defects": 15.4}, "with boundaries that limit free paths to 20 nm, at 300 K": {"pure": 13.3, "with_defects": 11.1}, "with boundaries that limit free paths to 100 nm, at 300 K": {"pure": 22.5, "with_defects": 17.8}, "with boundaries that limit free paths to 1000 nm, at 300 K": {"pure": 32.2, "with_defects": 25.6}}, "below_which_half_of_the_heat_is_carried_by_relaxation_times_at_300_K": {"frequency_THz": {"pure": 5.1}, "free_path_nm": {"pure": 53}}, "mean_scattering_rates_of_phonons_at_300_K_per_ns": {"2 THz": {"by_the_defects": 0.5, "by_their_mass_alone": 0.061, "by_their_bonds_alone": 0.4, "in_the_pure_crystal": 33}, "3 THz": {"by_the_defects": 3.1, "by_their_mass_alone": 0.37, "by_their_bonds_alone": 2.2, "in_the_pure_crystal": 75}, "4 THz": {"by_the_defects": 15, "by_their_mass_alone": 1.5, "by_their_bonds_alone": 8.4, "in_the_pure_crystal": 130}, "6 THz": {"by_the_defects": 190, "by_their_mass_alone": 22, "by_their_bonds_alone": 94, "in_the_pure_crystal": 260}, "8 THz": {"by_the_defects": 150, "by_their_mass_alone": 60, "by_their_bonds_alone": 120, "in_the_pure_crystal": 360}, "12 THz": {"by_the_defects": 140, "by_their_mass_alone": 30, "by_their_bonds_alone": 130, "in_the_pure_crystal": 350}}}, "lowest_resonance": {"frequency_THz": 6.1}, "the_guest's_neighbours": [{"to": "3 O", "distance_Å": 1.78, "stretching_constant_eV_per_Å2": 15.6}, {"to": "3 O", "distance_Å": 1.98, "stretching_constant_eV_per_Å2": 3.2}], "Al's_neighbours_in_the_pure_crystal": [{"to": "3 O", "distance_Å": 1.85, "stretching_constant_eV_per_Å2": 6.7}, {"to": "3 O", "distance_Å": 1.97, "stretching_constant_eV_per_Å2": 1.5}], "principal_stiffnesses_against_moving_that_atom_alone_eV_per_Å2": {"V": [28.7, 35.3, 35.3], "Al in the pure crystal": [20.3, 23.0, 23.0]}}, "HSE06": {"mean_conductivity_at_300_K_without_free_carriers_W_per_m_K": {"pure": 36.7, "1e17 per cm³": 36.7, "1e18 per cm³": 36.6, "1e19 per cm³": 35.8, "1e20 per cm³": 30.2, "1e21 per cm³": 17.8}, "defects_per_cm3_that_lower_it_by": {"a tenth": 4.8e+19, "half": 9e+20}, "with_1e20_defects_per_cm3": {"fall_at_300_K_percent": 18, "added_thermal_resistivity_at_300_K_m_K_per_kW": 5.8, "conductivity_at_300_K_with_part_of_the_scattering_W_per_m_K": {"the change of mass alone": 34.7, "the change of the bonds alone": 32.0}, "other_conductivities_W_per_m_K": {"across c, at 300 K": {"pure": 36.7, "with_defects": 30.3}, "along c, at 300 K": {"pure": 36.6, "with_defects": 30.1}, "at 200 K": {"pure": 71.3, "with_defects": 52.2}, "at 400 K": {"pure": 25.2, "with_defects": 22.0}, "at 600 K": {"pure": 15.9, "with_defects": 14.7}, "with boundaries that limit free paths to 20 nm, at 300 K": {"pure": 12.9, "with_defects": 10.8}, "with boundaries that limit free paths to 100 nm, at 300 K": {"pure": 21.5, "with_defects": 17.1}, "with boundaries that limit free paths to 1000 nm, at 300 K": {"pure": 30.5, "with_defects": 24.4}}, "below_which_half_of_the_heat_is_carried_by_relaxation_times_at_300_K": {"frequency_THz": {"pure": 5.1}, "free_path_nm": {"pure": 51}}, "mean_scattering_rates_of_phonons_at_300_K_per_ns": {"2 THz": {"by_the_defects": 0.57, "by_their_mass_alone": 0.063, "by_their_bonds_alone": 0.47, "in_the_pure_crystal": 35}, "3 THz": {"by_the_defects": 3.7, "by_their_mass_alone": 0.38, "by_their_bonds_alone": 2.6, "in_the_pure_crystal": 80}, "4 THz": {"by_the_defects": 19, "by_their_mass_alone": 1.6, "by_their_bonds_alone": 10, "in_the_pure_crystal": 140}, "6 THz": {"by_the_defects": 190, "by_their_mass_alone": 25, "by_their_bonds_alone": 110, "in_the_pure_crystal": 280}, "8 THz": {"by_the_defects": 150, "by_their_mass_alone": 59, "by_their_bonds_alone": 120, "in_the_pure_crystal": 380}, "12 THz": {"by_the_defects": 140, "by_their_mass_alone": 29, "by_their_bonds_alone": 130, "in_the_pure_crystal": 380}}}, "lowest_resonance": {"frequency_THz": 6.0}, "the_guest's_neighbours": [{"to": "3 O", "distance_Å": 1.76, "stretching_constant_eV_per_Å2": 16.6}, {"to": "3 O"}], "Al's_neighbours_in_the_pure_crystal": [{"to": "3 O", "distance_Å": 1.85, "stretching_constant_eV_per_Å2": 6.4}, {"to": "3 O", "distance_Å": 1.97, "stretching_constant_eV_per_Å2": 1.4}], "principal_stiffnesses_against_moving_that_atom_alone_eV_per_Å2": {"V": [30.4, 37.1, 37.1], "Al in the pure crystal": [19.9, 22.7, 22.7]}}, "PBEsol": {"mean_conductivity_at_300_K_without_free_carriers_W_per_m_K": {"pure": 35.9, "1e17 per cm³": 35.9, "1e18 per cm³": 35.8, "1e19 per cm³": 35.0, "1e20 per cm³": 29.5, "1e21 per cm³": 17.3}, "defects_per_cm3_that_lower_it_by": {"a tenth": 4.6e+19, "half": 8.8e+20}, "with_1e20_defects_per_cm3": {"fall_at_300_K_percent": 18, "added_thermal_resistivity_at_300_K_m_K_per_kW": 6.1, "conductivity_at_300_K_with_part_of_the_scattering_W_per_m_K": {"the change of mass alone": 33.9, "the change of the bonds alone": 31.3}, "other_conductivities_W_per_m_K": {"across c, at 300 K": {"pure": 36.1, "with_defects": 29.8}, "along c, at 300 K": {"pure": 35.5, "with_defects": 28.9}, "at 200 K": {"pure": 69.5, "with_defects": 50.7}, "at 400 K": {"pure": 24.7, "with_defects": 21.5}, "at 600 K": {"pure": 15.6, "with_defects": 14.3}, "with boundaries that limit free paths to 20 nm, at 300 K": {"pure": 12.7, "with_defects": 10.6}, "with boundaries that limit free paths to 100 nm, at 300 K": {"pure": 21.2, "with_defects": 16.8}, "with boundaries that limit free paths to 1000 nm, at 300 K": {"pure": 29.9, "with_defects": 23.9}}, "below_which_half_of_the_heat_is_carried_by_relaxation_times_at_300_K": {"frequency_THz": {"pure": 5.0}, "free_path_nm": {"pure": 49}}, "mean_scattering_rates_of_phonons_at_300_K_per_ns": {"2 THz": {"by_the_defects": 0.58, "by_their_mass_alone": 0.069, "by_their_bonds_alone": 0.46, "in_the_pure_crystal": 36}, "3 THz": {"by_the_defects": 3.8, "by_their_mass_alone": 0.43, "by_their_bonds_alone": 2.6, "in_the_pure_crystal": 81}, "4 THz": {"by_the_defects": 20, "by_their_mass_alone": 1.8, "by_their_bonds_alone": 10, "in_the_pure_crystal": 140}, "6 THz": {"by_the_defects": 190, "by_their_mass_alone": 29, "by_their_bonds_alone": 110, "in_the_pure_crystal": 280}, "8 THz": {"by_the_defects": 150, "by_their_mass_alone": 57, "by_their_bonds_alone": 130, "in_the_pure_crystal": 360}, "12 THz": {"by_the_defects": 150, "by_their_mass_alone": 27, "by_their_bonds_alone": 140, "in_the_pure_crystal": 380}}}, "lowest_resonance": {"frequency_THz": 5.9}, "the_guest's_neighbours": [{"to": "3 O", "distance_Å": 1.78, "stretching_constant_eV_per_Å2": 14.9}, {"to": "3 O"}], "Al's_neighbours_in_the_pure_crystal": [{"to": "3 O", "distance_Å": 1.86, "stretching_constant_eV_per_Å2": 6.4}, {"to": "3 O", "distance_Å": 1.97, "stretching_constant_eV_per_Å2": 1.6}], "principal_stiffnesses_against_moving_that_atom_alone_eV_per_Å2": {"V": [26.8, 33.4, 33.4], "Al in the pure crystal": [19.0, 21.7, 21.7]}}}, "structure": {"host": {"cell_in_Å": {"r²SCAN": {"a": 4.754, "c": 12.98}, "HSE06": {"a": 4.751, "c": 12.973}, "PBEsol": {"a": 4.773, "c": 13.008}}, "sites_in_r²SCAN": [["Al", "12c", 0.0, 0.0, 0.1482], ["O", "18e", 0.3063, 0.0, 0.25]], "starting_structure": "a measured one from the Crystallography Open Database"}, "the_guest's_place_in_r²SCAN_as_fractions_of_the_cell": [0.0, 0.0, 0.147], "nearby_atoms_in_r²SCAN_in_Å_from_the_guest_with_x_along_a_and_y_in_the_plane_of_a_and_b": [["V", 0.0, 0.0, 0.0], ["O", 0.84, 1.35, -0.8], ["O", -1.59, 0.06, -0.8], ["O", 0.74, -1.41, -0.8], ["O", 1.46, 0.02, 1.35], ["O", -0.75, 1.25, 1.35], ["O", -0.71, -1.27, 1.35], ["Al", 0.0, 0.0, 2.73], ["Al", -2.43, 1.42, 0.52], ["Al", -0.02, -2.81, 0.52], ["Al", 2.44, 1.39, 0.52]]}, "notes": {"on all the methods": ["These values are for this defect alone, spread at random, with no clusters or precipitates. The higher concentrations may be far more than the crystal can dissolve.", "A charged defect comes with free carriers or with other defects that balance its charge, and their own scattering is left out, as is any heat that carriers conduct. For a shallow dopant, the free carriers can scatter more than the dopant does.", "The charge's pull on the ions is included only within the supercell. In 16 tests in r²SCAN, carrying it on to 11 Å by Coulomb's law typically raised the added resistivity by about 10% (from −4 to +21%), so it's probably a little low here, unless other charges screen that pull. The rates at the lowest frequencies typically rose by half, and at most nearly threefold, while some others fell. In 56 more tests it moved the lowest resonance by over 10% in about a tenth, and at most by a factor of two.", "Spin–orbit coupling is left out.", "In r²SCAN, the added resistivity at 1e20 per cm³ changes by 0.3% without the finest mesh of wavevectors, by relaxation times, and by 15% if the second neighbours' own force constants come from the strain alone. So the change in the bonds reaches far, and some of it probably lies beyond the atoms that were moved.", "One of the pure crystal's shear moduli can be found from its long waves in two ways, which elasticity requires to agree. As speeds of sound, they differ by 7% in r²SCAN, probably from errors in the supercell's most distant force constants. ", "The pure crystal's own force constants and scattering rates were calculated once beforehand, in 304 core-hours, which the runs below leave out.", "VASP prints its BRMIX warning once in a charged cell's first, rough run, since that starts from neutral atoms' density. That one is harmless."]}, "run_times": ["r²SCAN relaxation in VASP, 3 runs (80 to 160 atoms): 405 to 1,797 s each on 16 vCPUs (AMD EPYC, Intel Xeon).", "r²SCAN force constants in VASP, 3 runs (80 to 160 atoms): 1,456 to 2,515 s each on 16 vCPUs (AMD EPYC, Intel Xeon).", "the change in the force constants, and the supercell's stability, 4 runs: 1 to 3 s each on 4 vCPUs (AMD EPYC).", "the T-matrix, and the Boltzmann equation in phono3py, 3 runs: 172 to 228 s each on 16 vCPUs (Intel Xeon).", "the scattering's phase shifts, for any resonances, 3 runs: 64 to 90 s each on 16 vCPUs (AMD EPYC).", "HSE06 relaxation in VASP (80 atoms): 720 s on 16 vCPUs (AMD EPYC).", "HSE06 force constants in VASP (80 atoms): 4,571 s on 16 vCPUs (Intel Xeon).", "PBEsol relaxation in VASP (80 atoms): 98 s on 16 vCPUs (Intel Xeon).", "PBEsol force constants in VASP (80 atoms): 432 s on 16 vCPUs (Intel Xeon)."]}